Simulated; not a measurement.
{"formula": "Mg4ZnSe5", "space_group": "R3m", "property": "point defect", "of": {"defect": "Mg on Zn's site"}, "method": {"name": "HSE06 supercell at one k-point, with the atoms held where r²SCAN+rVV10 left them after a search in PBEsol, and corrected for its size", "program": "VASP 6.6.1, with our DFT code for the band gap and the permittivities, and pydefect 0.10.1 for the correction", "known_error": "This sort of defect wasn't checked systematically, but donors' levels deeper than 0.1 eV were 0.3 eV from measured ones on average, and anion vacancies' 0.5 eV."}, "notes": ["Charges from +2 to −2 were calculated, in a supercell of 70 atoms whose images lie 11.0 Å apart. There, at one mean-value k-point, away from Γ, VASP relaxed 17 defect structures with PBEsol, and then, with r²SCAN+rVV10, the best at each charge that the defect held. A relaxation stops, often at its first step in the second functional, once it is predicted to gain under 4 meV more in the first or 8 meV in the second, and that gain is counted. One that runs out of steps may have up to 50 meV left. The size correction (after Kumagai and Oba) uses a static permittivity of 7.0 to 7.3 by axis.", "An electron that might trap itself beside it wasn't sought. Only the nearest neighbours are listed, so longer bonds may be left out.", "The remaining notes are on the crystal's structure and ground state.", "The gap in r²SCAN+rVV10 is typically 20 to 30% too narrow, by our tests."], "caution": "Some of these results are doubtful; see the notes after them.", "values": {"host_band_gap_eV": 3.05, "stable_charges": [0], "transition_levels": []}, "structure": {"cell": {"a": 4.146, "c": 50.966}, "sites": [["Mg", "3a", 0, 0, 0], ["Mg", "3a", 0, 0, 0.1979], ["Mg", "3a", 0, 0, 0.4011], ["Mg", "3a", 0, 0, 0.5989], ["Zn", "3a", 0, 0, 0.7994], ["Se", "3a", 0, 0, 0.1475], ["Se", "3a", 0, 0, 0.3508], ["Se", "3a", 0, 0, 0.5486], ["Se", "3a", 0, 0, 0.7514], ["Se", "3a", 0, 0, 0.9497]], "relaxed_in": "r²SCAN+rVV10", "starting_structure": "a calculated one from the Alexandria database"}, "ground_state": {"method": "r²SCAN+rVV10", "program": "our DFT code", "energy_above_hull_meV_per_atom": 30, "magnetic_order": "none"}, "notes_on_the_results": {"notes": ["VASP then ran HSE06 on two of the defect's structures and on the perfect cell, with the atoms held. Those are the states that were stable in r²SCAN or might become so, and the hybrid hasn't tested any other charge. The valence-band top is the perfect cell's highest level, moved by r²SCAN's step from its k-point to the true top, and the gap of 3.0 eV is HSE06's by our DFT code.", "The defect is neutral at every Fermi level, with no level found in the gap. No positive state was found to be stable in the gap (though the crossing (+1/0) lies only 0.23 eV inside the valence band). No negative state was found to be stable in the gap.", "Counting from the valence-band top, the study from r²SCAN+rVV10's energies, in the same gap, has no level in the gap.", "At a charge of 0, it has 4 Se at 2.55 to 2.61 Å, where Zn had 4 Se at 2.45 to 2.51 Å.", "HSE06 often makes so wide a gap too narrow, by a few tenths of an eV or, in the widest, by over 2 eV, so levels may lie further from one edge or both than is given, and one just inside the true gap may be missed."]}, "run_times": {"this_property": ["Our DFT code, r²SCAN single point, 2 runs (10 atoms): 6 s (49 k-points) and 10 s (196 k-points) on 4 vCPUs (AMD EPYC 9R45).", "Our DFT code, r²SCAN single point with band energies, 3 runs (10 atoms): from 6 s (49 k-points, bands at 3 k-points) to 13 s (49 k-points, bands at 28 k-points) on 4 vCPUs, summing to 28 s.", "Our DFT code, HSE06 single point (10 atoms, 49 k-points): 31 s on 16 vCPUs (Intel Xeon).", "Our DFT code, r²SCAN DFPT Γ-point phonons, permittivity and Born charges with their ground state (10 atoms, 100 k-points, further k-points of its own for the field's response): 3.6 min on 4 vCPUs (Intel Xeon).", "pydefect, finite-size charge corrections, 23 runs: 2 to 3 s each on 4 vCPUs (AMD EPYC), summing to 50 s.", "Its runs, timed or not, include those on the perfect crystal, and the semilocal search for the defect's structures."]}}